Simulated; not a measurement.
{"material": "amorphous SiO₂/largely crystalline HfO₂ with an oxide layer of Po, at 3.6×10¹⁴ cations/cm²", "family": "thinner and thicker dipole layers between amorphous silica and largely crystalline hafnia", "design": {"dopant": "Po", "codopant": null, "share": 50, "cations": 4}, "added_cations_1e14_per_cm2": {"Po": 3.63}, "method": "Learned potentials made this structure. NEP89 quenched the two films, and PET-MAD relaxed them, and then, with every mass set to 25 u, melted the middle of the stack at 5000 K, held it at 3200 K for 4.5 ps, cooled it to 1400 K in 9 ps and then to 100 K, and relaxed it. r²SCAN at 500 eV (PAW, Γ point, dipole correction) then relaxed it for up to 12 steps, towards 0.12 eV/Å. Atoms tagged 0 stayed where the potentials put them, and those tagged 2 moved as one body. The undoped stacks' and crystalline oxides' values were calculated beforehand in the DFT code, with the same PAW files. A threshold shift is the vacuum step of a blank, which is the same stack with a layer of HfO₂, less this stack's. The blank's layer has as many cations as this one. What HSE06 adds to the blank is taken from a blank with eight. No cell was tested for whether bonds still join the silica to the hafnia.", "check_against_measurements": "At this dose the method failed its check. With La, Al and Y, mean shifts from the blank were 0.165 V off, where predicting no shift gives 0.166, though the three came out in the measured order. From the stack with no layer, which wasn't the check's zero, they were 0.05 V off. The measured values were interpolated or scaled from other doses, and the other elements and quantities are unchecked at this one. No measured shift was compared for Po.", "limits": "There is no silicon channel, gate metal or fixed charge, and the layer was put at the interface by hand. The potentials have no explicit long-range electrostatics. PET-MAD's energies favour large dipoles more than r²SCAN's do, so it probably exaggerates differences between layers. The slab's free faces can set its gap. The melt's height is fixed by an assumed volume for each oxide, which the added thickness mostly repeats.", "note": "This is one small glass. Its step scatters from glass to glass by 0.6 to 1.2 V, depending on the layer, so only the mean of many is a prediction. A state's shares are as the DFT code divides it among the atoms, and another division would give other shares.", "zero_of_the_shifts": "The blank only adds HfO₂ to HfO₂, which should shift nothing, yet its vacuum step lies 0.21 ± 0.05 V from that of the stack with no layer, for an unknown cause. So the zero of these shifts is unsure by about that much, and those from the blank were mostly more negative than the measured ones.", "threshold_shift_of_all_cells_V": {"mean": -0.795, "standard_error": 0.072, "cells": 125, "mean_from_the_stack_with_no_layer": -0.567}, "r2SCAN": {"vacuum_step_hafnia_less_silica_eV": -0.286, "slab_gap_eV": 2.691, "highest_filled_state_shares": {"Si": 0.0, "O": 0.95, "Hf": 0.05, "Po": 0.0}, "lowest_empty_state_shares": {"Si": 0.02, "O": 0.47, "Hf": 0.04, "Po": 0.46}, "threshold_shift_V": -1.878, "largest_force_left_eV_per_angstrom": 0.145, "dopants": {"Po": {"effective_coordination_number": 3.67, "oxygen_bond_angstrom": 2.074, "share_of_its_oxygens_on_Si": 0.5, "share_of_its_oxygens_on_Hf": 0.5}}, "Si_O_Si_bridges": 43, "oxygens_on_one_Si": 10, "O_O_bonds": 0}, "structure_from_the_learned_potentials": {"cell_angstrom": [10.5, 10.5, 28.0], "elements": "Si Si O O Si O Si O O O O O Si O O O Si O O O O Si O O Si O O O O O Si O O O O O O Si O O Si O O O Si O O O O O O Si O Si O O O Si O Si Si O Si Si Si Si Si O Si O Si O O O O Hf O Hf O O Hf O O Hf Hf Hf O Hf Hf O Hf O O O O O O O O Hf Hf O O O Hf Hf O Hf O O O O O Hf O O Hf Hf O O O Hf O O O O O Hf O O O Hf Hf O O O O Hf Hf Hf O O O O O O Po O Po O O O Po Po O O", "tags": "111011001010100101001111001110011000111011100111001000000111101000000110222122221111121121111222212122212212221121122211112111211122212211212121111111111111", "positions_angstrom": [[8.609, 6.172, 12.662], [9.758, 1.133, 13.222], [9.404, 7.635, 10.058], [8.092, 8.083, 7.783], [0.199, 2.722, 9.12], [8.936, 7.79, 12.608], [3.524, 4.917, 7.809], [3.116, 3.634, 6.864], [4.679, 9.202, 10.767], [4.098, 6.416, 5.317], [4.63, 3.146, 11.633], [0.769, 2.7, 5.888], [5.262, 2.582, 15.638], [2.774, 8.664, 6.287], [2.64, 6.227, 7.45], [7.554, 1.455, 9.792], [5.498, 5.743, 5.949], [0.354, 4.008, 10.113], [1.29, 6.825, 5.361], [4.812, 10.078, 5.881], [4.768, 2.06, 14.103], [4.835, 3.476, 10.044], [10.035, 5.341, 12.556], [2.243, 10.423, 10.522], [6.309, 0.128, 6.075], [5.06, 5.32, 7.456], [8.79, 5.382, 17.245], [7.681, 5.852, 11.39], [3.601, 4.39, 9.389], [6.863, 2.955, 7.518], [2.055, 2.389, 6.844], [5.103, 2.118, 9.194], [6.765, 2.048, 15.937], [10.346, 6.828, 7.702], [1.585, 2.335, 8.402], [8.13, 5.674, 8.796], [0.761, 1.188, 12.469], [7.473, 0.669, 11.211], [6.09, 1.01, 12.002], [6.619, 6.899, 5.893], [0.779, 0.41, 11.016], [10.465, 1.347, 9.965], [5.822, 6.907, 9.865], [3.594, 10.123, 8.316], [2.75, 7.057, 6.056], [8.667, 1.273, 12.07], [6.212, 4.294, 9.937], [3.359, 5.729, 16.033], [6.418, 1.572, 5.316], [9.166, 7.465, 5.461], [10.424, 9.571, 11.302], [3.431, 10.082, 6.71], [10.021, 4.987, 5.951], [7.791, 7.989, 6.176], [2.642, 0.963, 6.346], [6.151, 4.342, 5.342], [6.517, 0.387, 7.66], [4.498, 7.525, 10.621], [0.648, 4.534, 15.547], [3.358, 9.487, 9.786], [5.612, 2.398, 12.731], [9.66, 3.036, 7.871], [6.944, 5.708, 9.968], [9.029, 7.041, 8.622], [10.364, 6.546, 6.091], [6.956, 3.012, 5.885], [6.589, 1.735, 8.546], [8.534, 3.008, 5.489], [9.867, 3.431, 6.296], [7.764, 9.579, 10.999], [9.09, 8.687, 11.256], [7.341, 9.453, 5.623], [6.002, 7.457, 22.678], [8.394, 9.206, 20.671], [3.194, 0.456, 22.625], [5.792, 9.294, 18.276], [5.673, 2.207, 20.867], [9.811, 0.453, 21.156], [6.001, 0.457, 22.678], [3.144, 9.207, 20.669], [8.851, 8.9, 15.258], [5.654, 4.199, 15.377], [2.018, 3.904, 12.713], [1.893, 8.686, 18.742], [0.05, 4.292, 17.593], [7.145, 9.206, 22.255], [2.157, 6.583, 13.903], [0.455, 1.015, 17.177], [4.56, 7.456, 21.151], [10.352, 7.95, 18.945], [1.086, 3.062, 14.37], [7.606, 8.781, 16.815], [5.186, 7.392, 14.508], [5.673, 5.706, 20.866], [3.144, 2.208, 20.669], [0.752, 0.453, 22.681], [3.144, 5.71, 20.669], [1.467, 2.717, 17.974], [8.442, 3.957, 22.63], [7.357, 5.657, 18.59], [1.897, 5.704, 22.256], [6.001, 3.958, 22.68], [0.422, 9.205, 20.868], [5.628, 5.891, 17.72], [7.146, 5.706, 22.256], [1.897, 2.204, 22.256], [3.884, 7.656, 18.913], [7.146, 2.205, 22.257], [0.752, 3.954, 22.684], [3.192, 3.956, 22.624], [6.94, 3.684, 18.725], [1.41, 1.521, 15.467], [8.394, 2.207, 20.672], [8.114, 2.152, 18.58], [9.452, 2.431, 17.01], [3.194, 7.457, 22.627], [9.809, 7.454, 21.156], [4.56, 3.957, 21.152], [9.705, 0.544, 19.027], [9.573, 3.749, 19.187], [7.068, 9.429, 14.211], [3.733, 5.715, 18.085], [0.422, 5.704, 20.869], [1.49, 5.705, 17.794], [2.024, 8.198, 16.881], [7.854, 5.807, 14.018], [0.421, 2.205, 20.871], [1.338, 6.644, 15.85], [4.011, 3.9, 18.972], [9.912, 9.818, 16.771], [0.753, 7.454, 22.681], [1.898, 9.203, 22.255], [9.809, 3.954, 21.157], [4.123, 2.254, 16.684], [8.443, 7.457, 22.631], [8.443, 0.455, 22.629], [9.614, 10.366, 14.132], [8.774, 9.192, 18.452], [4.561, 0.458, 21.153], [3.301, 2.014, 18.501], [5.672, 9.207, 20.865], [10.118, 7.402, 15.285], [8.394, 5.708, 20.671], [1.935, 0.133, 18.333], [4.538, 0.379, 19.038], [3.132, 7.839, 9.674], [5.146, 9.428, 14.508], [7.189, 0.223, 18.543], [1.274, 5.291, 11.508], [9.725, 2.582, 13.976], [6.908, 3.29, 13.136], [4.064, 6.62, 11.862], [4.057, 5.806, 14.026], [7.713, 3.893, 14.986], [4.967, 9.525, 16.489], [7.097, 7.792, 18.974]]}, "structure_after_r2SCAN": {"cell_angstrom": [10.5, 10.5, 28.0], "elements": "Si Si O O Si O Si O O O O O Si O O O Si O O O O Si O O Si O O O O O Si O O O O O O Si O O Si O O O Si O O O O O O Si O Si O O O Si O Si Si O Si Si Si Si Si O Si O Si O O O O Hf O Hf O O Hf O O Hf Hf Hf O Hf Hf O Hf O O O O O O O O Hf Hf O O O Hf Hf O Hf O O O O O Hf O O Hf Hf O O O Hf O O O O O Hf O O O Hf Hf O O O O Hf Hf Hf O O O O O O Po O Po O O O Po Po O O", "tags": "111011001010100101001111001110011000111011100111001000000111101000000110222122221111121121111222212122212212221121122211112111211122212211212121111111111111", "positions_angstrom": [[8.572, 6.25, 12.596], [9.752, 1.181, 13.14], [9.451, 7.63, 10.045], [8.092, 8.083, 7.783], [0.212, 2.774, 9.124], [8.924, 7.868, 12.566], [3.524, 4.917, 7.809], [3.116, 3.634, 6.864], [4.676, 9.178, 10.745], [4.098, 6.416, 5.317], [4.611, 3.118, 11.625], [0.769, 2.7, 5.888], [5.31, 2.654, 15.589], [2.774, 8.664, 6.287], [2.64, 6.227, 7.45], [7.611, 1.485, 9.732], [5.498, 5.743, 5.949], [0.399, 4.075, 10.078], [1.29, 6.825, 5.361], [4.812, 10.078, 5.881], [5.005, 1.949, 14.075], [4.822, 3.478, 10.049], [9.971, 5.404, 12.451], [2.274, 10.45, 10.528], [6.309, 0.128, 6.075], [5.06, 5.32, 7.456], [8.386, 5.23, 16.719], [7.596, 5.996, 11.348], [3.599, 4.391, 9.38], [6.863, 2.955, 7.518], [2.055, 2.389, 6.844], [5.114, 2.118, 9.198], [6.744, 2.2, 16.197], [10.346, 6.828, 7.702], [1.585, 2.335, 8.402], [8.13, 5.674, 8.796], [0.785, 1.215, 12.434], [7.504, 0.679, 11.132], [6.112, 1.008, 11.891], [6.619, 6.899, 5.893], [0.8, 0.447, 10.983], [10.483, 1.385, 9.951], [5.794, 6.926, 9.716], [3.594, 10.123, 8.316], [2.75, 7.057, 6.056], [8.698, 1.294, 11.965], [6.195, 4.311, 9.944], [3.228, 5.733, 15.799], [6.418, 1.572, 5.316], [9.166, 7.465, 5.461], [10.46, 9.593, 11.244], [3.431, 10.082, 6.71], [10.021, 4.987, 5.951], [7.791, 7.989, 6.176], [2.642, 0.963, 6.346], [6.151, 4.342, 5.342], [6.517, 0.387, 7.66], [4.493, 7.511, 10.523], [0.529, 4.574, 15.31], [3.354, 9.497, 9.782], [5.716, 2.418, 12.653], [9.66, 3.036, 7.871], [6.908, 5.733, 9.923], [9.029, 7.041, 8.622], [10.364, 6.546, 6.091], [6.956, 3.012, 5.885], [6.589, 1.735, 8.546], [8.534, 3.008, 5.489], [9.867, 3.431, 6.296], [7.799, 9.599, 10.877], [9.118, 8.727, 11.193], [7.341, 9.453, 5.623], [5.809, 7.546, 22.355], [8.202, 9.295, 20.348], [3.002, 0.546, 22.302], [5.585, 9.344, 17.977], [5.48, 2.296, 20.544], [9.619, 0.542, 20.833], [5.809, 0.546, 22.355], [2.952, 9.297, 20.345], [8.714, 8.878, 14.994], [5.678, 4.244, 15.206], [2.01, 3.929, 12.591], [1.712, 8.755, 18.474], [-0.022, 4.268, 17.342], [6.953, 9.295, 21.932], [2.072, 6.527, 13.595], [0.244, 1.009, 16.939], [4.367, 7.546, 20.828], [10.142, 7.984, 18.655], [1.086, 3.064, 14.22], [7.441, 8.794, 16.505], [4.968, 7.532, 14.37], [5.48, 5.795, 20.543], [2.951, 2.297, 20.346], [0.56, 0.543, 22.358], [2.951, 5.799, 20.346], [1.28, 2.778, 17.738], [8.25, 4.047, 22.307], [7.169, 5.675, 18.317], [1.705, 5.793, 21.933], [5.809, 4.047, 22.357], [0.23, 9.294, 20.545], [5.442, 5.944, 17.479], [6.954, 5.795, 21.933], [1.705, 2.294, 21.933], [3.74, 7.768, 18.599], [6.954, 2.295, 21.933], [0.559, 4.044, 22.361], [3.0, 4.046, 22.301], [6.712, 3.77, 18.563], [1.334, 1.507, 15.302], [8.201, 2.297, 20.349], [7.838, 2.211, 18.205], [9.328, 2.495, 16.72], [3.001, 7.546, 22.304], [9.617, 7.544, 20.833], [4.368, 4.047, 20.829], [9.48, 0.644, 18.696], [9.311, 3.975, 18.839], [6.976, 9.47, 13.902], [3.557, 5.786, 17.863], [0.229, 5.794, 20.546], [1.32, 5.778, 17.532], [1.878, 8.252, 16.609], [7.793, 5.926, 13.953], [0.229, 2.294, 20.548], [1.234, 6.684, 15.588], [3.822, 3.968, 18.682], [9.759, 9.809, 16.518], [0.561, 7.544, 22.358], [1.706, 9.292, 21.932], [9.617, 4.043, 20.834], [3.985, 2.417, 16.427], [8.25, 7.546, 22.308], [8.251, 0.544, 22.306], [9.57, 10.393, 14.001], [8.565, 9.238, 18.17], [4.369, 0.547, 20.83], [3.138, 2.078, 18.215], [5.48, 9.297, 20.542], [9.993, 7.371, 15.077], [8.201, 5.798, 20.348], [1.742, 0.192, 18.085], [4.34, 0.458, 18.708], [3.094, 7.86, 9.642], [5.064, 9.557, 14.205], [6.986, 0.242, 18.273], [1.256, 5.387, 11.51], [9.72, 2.641, 13.843], [6.952, 3.357, 12.978], [4.098, 6.546, 11.721], [4.037, 5.851, 13.876], [7.776, 4.078, 14.947], [4.857, 9.761, 16.156], [6.918, 7.852, 18.671]]}, "run_times": ["melt and quench of 2 cells with the learned potential PET-MAD, 64 runs (156 atoms): 1,996 to 5,693 s each on 4 vCPUs (AMD EPYC, Intel Xeon).", "r²SCAN relaxation, 128 runs (156 atoms): 351 to 2,498 s each on 16 vCPUs (AMD EPYC, Intel Xeon).", "HSE06 single point, 4 runs (156 atoms): 860 to 1,402 s each on 16 vCPUs (AMD EPYC, Intel Xeon)."]}